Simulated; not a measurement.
{"formula": "BaAg2SnS4", "space_group": "I222", "property": "each d shell's own U and V, and the gap and moments with them", "method": {"name": "linear response for U and V in r²SCAN, starting from the crystal as relaxed in r²SCAN", "program": "dft", "settings": {"element": "Ag"}, "run_in": "r²SCAN+U+V", "as_run": ["Linear response in the DFT code, in r²SCAN, gives this crystal no U. Ag has a full d shell, with every orbital at least 97% filled, and a full shell barely responds to a shift of its levels, so that a U from it would mean nothing."], "in_general": "U, the repulsion within a d shell, and V, that with the ligands' p shells, come from their occupations' response to shifted levels, self-consistently in r²SCAN, on the ground state's structure and magnetic order. A U belongs to its functional and orbitals, here the 2+ ions'. Gaps missed measured ones by 0.4 eV on average in chlorides, bromides and chalcogenides, and 1 in oxides. MnF₂'s is over 3 eV too narrow. The DFT code calculates the states, their responses and each U and V. Our own scripts take means, gaps and orbitals' shares from its outputs, and the middle of any V that it gives only as a range."}, "structure": {"cell": {"a": 6.862, "b": 7.232, "c": 8.188}, "sites": [["Ag", "4i", 0, 0, 0.3134], ["Ba", "2b", 0.5, 0, 0], ["Sn", "2d", 0, 0.5, 0], ["S", "8k", 0.2031, 0.3088, 0.1701]], "relaxed_in": "r²SCAN", "starting_structure": "a measured one from the Crystallography Open Database"}, "values": {"mean_U_by_linear_response_in_r²SCAN_in_eV": null, "mean_V_to_the_ligands_by_linear_response_in_r²SCAN_in_eV": null, "band_gap_by_r²SCAN+U+V_in_eV": null, "band_gap_by_r²SCAN+U_with_its_own_U_and_no_V_in_eV": null, "largest_moment_of_an_atom_by_r²SCAN+U+V_in_μB": null}, "notes_on_the_results": {"notes": ["Linear response in the DFT code, in r²SCAN, gives this crystal no U. Ag has a full d shell, with every orbital at least 97% filled, and a full shell barely responds to a shift of its levels, so that a U from it would mean nothing."]}, "run_times": {"this_calculation": ["r²SCAN+U+V ground state (8 atoms, 2×2×2 k-mesh): 2 s on 16 vCPUs (AMD EPYC)."]}}